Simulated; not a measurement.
{"material": "amorphous SiO₂/largely crystalline HfO₂ with an oxide layer of 75% B and 25% Ce", "family": "dipole layers between amorphous silica and largely crystalline hafnia", "design": {"dopant": "B", "codopant": "Ce", "share": 25}, "added_cations_1e14_per_cm2": {"B": 5.44, "Ce": 1.81}, "method": "Learned potentials made this structure. NEP89 quenched the two films, and PET-MAD relaxed them, and then, with every mass set to 25 u, melted the middle of the stack at 5000 K, held it at 3200 K for 4.5 ps, cooled it to 1400 K in 9 ps and then to 100 K, and relaxed it. r²SCAN at 500 eV (PAW, Γ point, dipole correction) then relaxed it for up to 12 steps, towards 0.12 eV/Å. Atoms tagged 0 stayed where the potentials put them, and those tagged 2 moved as one body. The undoped stacks' and crystalline oxides' values were calculated beforehand in the DFT code, with the same PAW files. A threshold shift is the vacuum step of a blank, which is the same stack with a layer of HfO₂, less this stack's.", "check_against_measurements": "This method missed its check: for six elements, differences between mean shifts were 0.32 V off, where 0.25 was allowed and predicting no change gives 0.44. That supports a large change's direction, and not its size. The other quantities are unchecked. No measured shift was compared for B. No measured shift was compared for Ce.", "limits": "There is no silicon channel, gate metal or fixed charge, and the layer was put at the interface by hand. The potentials have no explicit long-range electrostatics. PET-MAD's energies favour large dipoles more than r²SCAN's do, so it probably exaggerates differences between layers. The slab's free faces can set its gap. The melt's height is fixed by an assumed volume for each oxide, which the added thickness mostly repeats.", "note": "This is one small glass. Its step scatters from glass to glass by 0.6 to 1.2 V, depending on the layer, so only the mean of many is a prediction. A state's shares are as the DFT code divides it among the atoms, and another division would give other shares.", "zero_of_the_shifts": "The blank only adds HfO₂ to HfO₂, which should shift nothing, yet its vacuum step lies 0.26 ± 0.05 V from that of the stack with no layer, for an unknown cause. So the zero of these shifts is unsure by about that much, and those from the blank were mostly more negative than the measured ones.", "threshold_shift_of_all_cells_V": {"mean": -0.508, "standard_error": 0.073, "cells": 122, "mean_from_the_stack_with_no_layer": -0.241}, "r2SCAN": {"vacuum_step_hafnia_less_silica_eV": -1.361, "slab_gap_eV": 1.085, "highest_filled_state_shares": {"O": 0.94, "Si": 0.0, "Hf": 0.05, "B": 0.0, "Ce": 0.0}, "lowest_empty_state_shares": {"O": 0.03, "Si": 0.0, "Hf": 0.0, "B": 0.0, "Ce": 0.97}, "threshold_shift_V": 0.19, "largest_force_left_eV_per_angstrom": 0.854, "dopants": {"B": {"effective_coordination_number": 2.97, "oxygen_bond_angstrom": 1.373, "share_of_its_oxygens_on_Si": 0.07, "share_of_its_oxygens_on_Hf": 0.73}, "Ce": {"effective_coordination_number": 3.95, "oxygen_bond_angstrom": 2.158, "share_of_its_oxygens_on_Si": 0.56, "share_of_its_oxygens_on_Hf": 0.44}}, "Si_O_Si_bridges": 44, "oxygens_on_one_Si": 8, "O_O_bonds": 0}, "structure_from_the_learned_potentials": {"cell_angstrom": [10.5, 10.5, 29.0], "elements": "O O O O O Si Si O O O O O O O Si O O Si O O O Si Si Si Si O O Si O O O Si O Si O O O O O O O Si O O O Si O Si O O Si Si O O Si O Si O O Si Si O O O Si O Si O O Si O Si Hf Hf Hf Hf Hf O O O O Hf O O Hf O Hf Hf Hf O O O O Hf O Hf O O O O O O O O O O O O O O O Hf Hf O Hf O Hf O O O Hf O Hf O O O O Hf O Hf O Hf Hf Hf O O O O O O O O O Hf B O O B O O O O O B O O O B B O O O Ce Ce B", "tags": "111011110011111000011110100010110000011011011000010000010010110001100001212121212122212122111222111222212211211212212212111122111111212212212211111111111111111111111", "positions_angstrom": [[5.311, 10.026, 11.31], [1.889, 7.585, 10.515], [2.124, 4.674, 10.145], [6.349, 4.383, 5.833], [6.781, 9.043, 9.278], [3.723, 9.004, 14.629], [1.758, 4.513, 11.696], [3.554, 7.391, 14.877], [3.03, 7.819, 6.186], [0.044, 4.913, 8.564], [10.241, 0.26, 10.066], [8.089, 3.424, 12.174], [7.881, 10.36, 11.317], [6.31, 5.217, 11.608], [3.778, 10.099, 11.819], [4.617, 9.996, 6.354], [5.6, 1.878, 5.84], [1.66, 4.864, 8.62], [2.139, 3.711, 7.588], [1.7, 5.792, 12.678], [6.815, 7.896, 11.646], [6.635, 3.641, 11.525], [2.425, 8.754, 9.52], [7.954, 4.515, 6.098], [7.193, 6.442, 10.999], [3.749, 8.804, 8.535], [10.024, 2.492, 7.519], [2.183, 3.877, 5.967], [6.555, 2.998, 10.014], [4.959, 3.397, 7.913], [3.455, 9.089, 13.022], [9.495, 2.965, 11.536], [3.728, 3.622, 5.537], [8.817, 10.15, 6.234], [9.662, 0.844, 5.502], [1.021, 2.878, 5.372], [1.15, 9.013, 8.532], [5.463, 2.89, 12.36], [6.66, 6.469, 9.449], [2.187, 6.271, 8.025], [0.319, 3.808, 11.97], [4.05, 2.43, 11.746], [5.723, 0.973, 8.312], [9.589, 8.301, 9.882], [2.778, 9.966, 10.572], [6.803, 7.678, 8.385], [1.872, 5.429, 5.558], [10.202, 9.527, 9.016], [5.679, 7.827, 7.216], [3.538, 1.087, 12.477], [5.149, 3.364, 6.285], [10.038, 2.383, 5.891], [9.385, 9.998, 7.735], [8.171, 4.303, 7.713], [5.798, 0.552, 6.73], [4.119, 2.244, 10.141], [9.48, 3.697, 8.461], [8.848, 3.365, 5.352], [9.761, 1.514, 12.18], [4.233, 8.568, 7.02], [6.71, 9.332, 10.88], [9.321, 3.078, 9.935], [7.244, 10.468, 6.35], [8.555, 5.945, 5.581], [9.135, 7.288, 6.3], [2.899, 3.484, 12.253], [5.37, 2.371, 9.088], [8.223, 7.359, 7.659], [0.26, 7.228, 6.478], [1.817, 6.752, 6.514], [8.934, 8.699, 5.499], [9.493, 0.065, 11.508], [0.99, 1.294, 23.212], [5.226, 4.912, 19.579], [3.585, 3.044, 22.127], [10.24, 8.304, 19.495], [8.833, 6.544, 22.104], [2.268, 6.214, 16.748], [2.468, 4.793, 21.832], [4.64, 1.542, 17.867], [7.713, 4.795, 21.82], [2.803, 2.873, 18.333], [4.955, 3.048, 23.601], [7.398, 10.038, 23.637], [6.25, 1.292, 23.224], [8.918, 3.109, 19.846], [3.586, 6.546, 22.125], [4.506, 6.01, 16.206], [8.831, 10.044, 22.103], [2.142, 3.042, 23.648], [1.039, 6.501, 19.414], [4.126, 10.002, 19.989], [1.887, 1.129, 18.1], [6.25, 4.794, 23.221], [10.2, 3.044, 23.579], [0.994, 4.791, 23.214], [9.09, 10.119, 19.98], [3.318, 4.814, 14.892], [1.127, 3.319, 19.323], [4.995, 1.3, 21.642], [4.995, 8.294, 21.64], [7.399, 6.544, 23.635], [2.14, 6.544, 23.641], [6.527, 3.38, 19.63], [7.714, 8.293, 21.816], [10.242, 1.297, 21.622], [3.902, 2.983, 19.982], [4.44, 7.639, 17.664], [10.243, 8.298, 21.624], [0.881, 1.516, 15.255], [6.443, 6.172, 15.734], [6.251, 8.291, 23.219], [0.961, 10.352, 16.514], [7.398, 3.045, 23.637], [0.994, 8.295, 23.212], [3.762, 6.616, 19.972], [3.583, 10.047, 22.124], [4.954, 10.047, 23.596], [6.359, 6.479, 19.444], [2.139, 10.045, 23.645], [5.445, 0.98, 19.594], [9.127, 6.509, 20.049], [8.159, 10.132, 17.922], [8.757, 6.157, 11.301], [10.201, 6.545, 23.578], [4.954, 6.546, 23.6], [9.966, 4.857, 17.47], [5.308, 8.144, 19.509], [1.196, 8.689, 17.794], [2.477, 7.309, 18.309], [6.991, 10.329, 16.31], [10.247, 4.92, 19.433], [8.831, 3.045, 22.104], [0.313, 0.999, 19.554], [2.467, 1.296, 21.829], [10.242, 4.792, 21.626], [0.126, 7.376, 14.447], [2.469, 8.298, 21.831], [4.993, 4.799, 21.641], [4.268, 4.679, 17.801], [10.198, 10.05, 23.578], [7.714, 1.293, 21.826], [1.103, 9.85, 20.02], [1.761, 6.233, 14.746], [5.861, 10.42, 15.625], [5.271, 9.368, 14.968], [5.147, 1.134, 15.534], [9.637, 8.124, 15.119], [9.922, 0.65, 17.738], [7.428, 1.486, 18.811], [6.453, 9.739, 19.09], [8.903, 8.359, 18.06], [3.368, 2.529, 16.274], [9.854, 4.931, 16.125], [0.484, 4.649, 15.301], [8.666, 5.284, 15.543], [9.974, 9.336, 15.614], [4.434, 1.699, 16.515], [7.805, 6.368, 15.527], [2.646, 9.806, 15.503], [10.127, 9.378, 12.387], [8.346, 7.612, 15.264], [10.494, 7.427, 11.613], [1.993, 2.938, 14.57], [7.682, 2.695, 19.371]]}, "structure_after_r2SCAN": {"cell_angstrom": [10.5, 10.5, 29.0], "elements": "O O O O O Si Si O O O O O O O Si O O Si O O O Si Si Si Si O O Si O O O Si O Si O O O O O O O Si O O O Si O Si O O Si Si O O Si O Si O O Si Si O O O Si O Si O O Si O Si Hf Hf Hf Hf Hf O O O O Hf O O Hf O Hf Hf Hf O O O O Hf O Hf O O O O O O O O O O O O O O O Hf Hf O Hf O Hf O O O Hf O Hf O O O O Hf O Hf O Hf Hf Hf O O O O O O O O O Hf B O O B O O O O O B O O O B B O O O Ce Ce B", "tags": "111011110011111000011110100010110000011011011000010000010010110001100001212121212122212122111222111222212211211212212212111122111111212212212211111111111111111111111", "positions_angstrom": [[5.388, 10.036, 11.267], [1.855, 7.519, 10.463], [2.132, 4.635, 10.134], [6.349, 4.383, 5.833], [6.834, 9.046, 9.27], [3.894, 8.246, 14.412], [1.677, 4.397, 11.654], [3.661, 6.635, 14.537], [3.03, 7.819, 6.186], [0.044, 4.913, 8.564], [10.277, 0.254, 10.067], [7.967, 3.323, 12.17], [7.958, 10.325, 11.345], [6.271, 5.224, 11.631], [3.874, 9.931, 11.814], [4.617, 9.996, 6.354], [5.6, 1.878, 5.84], [1.66, 4.864, 8.62], [2.139, 3.711, 7.588], [1.757, 5.647, 12.645], [6.852, 7.884, 11.638], [6.516, 3.634, 11.537], [2.421, 8.714, 9.512], [7.954, 4.515, 6.098], [7.168, 6.42, 10.984], [3.749, 8.804, 8.535], [10.024, 2.492, 7.519], [2.183, 3.877, 5.967], [6.46, 3.001, 10.032], [4.959, 3.397, 7.913], [3.69, 8.738, 12.868], [9.39, 2.953, 11.501], [3.728, 3.622, 5.537], [8.817, 10.15, 6.234], [9.662, 0.844, 5.502], [1.021, 2.878, 5.372], [1.15, 9.013, 8.532], [5.277, 2.934, 12.333], [6.615, 6.47, 9.444], [2.187, 6.271, 8.025], [0.149, 3.914, 11.843], [3.948, 2.278, 11.702], [5.723, 0.973, 8.312], [9.605, 8.302, 9.902], [2.807, 9.862, 10.615], [6.803, 7.678, 8.385], [1.872, 5.429, 5.558], [10.202, 9.527, 9.016], [5.679, 7.827, 7.216], [3.582, 0.908, 12.512], [5.149, 3.364, 6.285], [10.038, 2.383, 5.891], [9.385, 9.998, 7.735], [8.171, 4.303, 7.713], [5.798, 0.552, 6.73], [4.058, 2.112, 10.103], [9.48, 3.697, 8.461], [8.848, 3.365, 5.352], [9.801, 1.531, 12.168], [4.233, 8.568, 7.02], [6.786, 9.32, 10.872], [9.213, 3.037, 9.9], [7.244, 10.468, 6.35], [8.555, 5.945, 5.581], [9.135, 7.288, 6.3], [2.622, 3.145, 12.131], [5.322, 2.348, 9.081], [8.223, 7.359, 7.659], [0.26, 7.228, 6.478], [1.817, 6.752, 6.514], [8.934, 8.699, 5.499], [9.568, 0.048, 11.526], [1.354, 0.219, 22.88], [5.5, 3.942, 19.214], [3.948, 1.97, 21.795], [10.278, 7.176, 19.099], [9.196, 5.469, 21.771], [2.486, 5.662, 16.647], [2.832, 3.718, 21.499], [4.871, 0.559, 17.426], [8.077, 3.72, 21.487], [3.142, 1.902, 18.004], [5.319, 1.974, 23.268], [7.761, 8.964, 23.305], [6.613, 0.218, 22.891], [9.242, 2.088, 19.546], [3.949, 5.471, 21.792], [4.503, 5.259, 16.045], [9.194, 8.969, 21.77], [2.505, 1.967, 23.316], [1.286, 5.565, 19.02], [4.377, 8.938, 19.633], [2.171, 0.1, 17.794], [6.614, 3.719, 22.888], [10.563, 1.969, 23.246], [1.358, 3.717, 22.882], [9.49, 9.049, 19.667], [3.144, 4.088, 14.769], [1.521, 2.396, 18.993], [5.358, 0.226, 21.309], [5.359, 7.22, 21.308], [7.762, 5.47, 23.302], [2.504, 5.47, 23.308], [6.956, 2.634, 19.022], [8.078, 7.219, 21.484], [10.605, 0.223, 21.29], [4.302, 1.866, 19.628], [4.589, 6.834, 17.446], [10.606, 7.223, 21.292], [0.941, 0.781, 15.068], [6.426, 5.392, 15.531], [6.615, 7.217, 22.886], [1.075, 9.537, 16.242], [7.762, 1.97, 23.304], [1.357, 7.22, 22.879], [4.074, 5.64, 19.671], [3.947, 8.972, 21.791], [5.318, 8.972, 23.263], [6.649, 5.476, 19.012], [2.503, 8.97, 23.312], [5.655, -0.044, 19.188], [9.383, 5.414, 19.716], [8.434, 9.238, 17.478], [8.733, 6.097, 11.226], [10.564, 5.47, 23.246], [5.318, 5.471, 23.268], [10.086, 3.851, 17.204], [5.668, 7.144, 19.184], [1.081, 7.75, 17.273], [2.632, 6.83, 18.273], [7.149, 9.659, 16.023], [10.585, 3.864, 19.113], [9.195, 1.97, 21.772], [0.739, -0.22, 19.308], [2.83, 0.222, 21.496], [10.606, 3.718, 21.294], [0.124, 6.941, 14.512], [2.833, 7.223, 21.498], [5.356, 3.724, 21.309], [4.4, 3.717, 17.503], [10.562, 8.975, 23.245], [8.077, 0.219, 21.493], [1.547, 8.518, 19.506], [1.718, 5.725, 14.749], [6.029, 9.611, 15.331], [5.433, 8.462, 14.88], [5.294, 0.292, 15.063], [9.499, 7.528, 15.111], [10.182, -0.171, 17.6], [7.663, 0.495, 18.61], [6.715, 8.774, 18.69], [8.852, 7.346, 17.789], [3.518, 1.632, 15.905], [9.866, 4.169, 15.91], [0.464, 4.056, 15.02], [8.655, 4.58, 15.454], [9.635, 8.783, 15.665], [4.602, 0.805, 16.087], [7.771, 5.637, 15.372], [2.763, 8.975, 15.296], [10.242, 9.352, 12.369], [8.261, 6.897, 15.087], [10.489, 7.342, 11.593], [1.958, 2.302, 14.409], [7.997, 1.762, 19.011]]}, "run_times": ["melt and quench of 2 cells with the learned potential PET-MAD, 64 runs (165 atoms): 2,127 to 4,550 s each on 4 vCPUs (AMD EPYC, Intel Xeon).", "r²SCAN relaxation, 126 runs (165 atoms): 375 to 9,217 s each on 16 vCPUs (AMD EPYC, Intel Xeon).", "HSE06 single point, 3 runs (165 atoms): 893 to 955 s each on 16 vCPUs (Intel Xeon).", "r²SCAN relaxation, with no result as it passed its time limit: 21,604 s on 16 vCPUs (Intel Xeon)."]}